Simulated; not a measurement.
{"formula": "Sc4SiCBi", "space_group": "Cmcm", "property": "orbital make-up of the electronic states", "method": {"name": "r²SCAN, with Löwdin's projections of the states", "program": "our DFT code", "known_error": "In our tests on 61 crystals, our DFT code and VASP agreed within 0.05 eV on a centre and 1 point on a share nine times in ten, but another choice of orbitals often changes a share by 10 to 60% of itself, and typically moves a centre by 0.1 eV, or by 0.3 for an early metal's d and 0.7 for a metal's p."}, "notes": ["Our DFT code projects the states on free atoms' orbitals, made orthogonal by Löwdin's method, and our own script averages over energy, so counts and shares are approximate.", "A shell's centre is the mean energy of the middle 80% of its filled states, over all its element's atoms, and its marks are the means around their 10% and 90% points. Its count includes its share of the bonds, so a formally empty shell has one too.", "Energies are from the Fermi level, and states are counted down to −17 eV. A shell may have gaps between its marks, so its centre is a mean and needn't be a level. Weight in a distant band can pull a mark far out, and the centre too.", "Densities of states are of both spins, and are converged to about 5%, except beside narrow peaks and in dips. Those at the Fermi level are averaged over about 0.1 eV, so beside a steep edge they take in its tail.", "The rest of the states lies in shells that aren't named, such as most elements' outer s, or in no orbital, as between the atoms. Most metals' empty p shells aren't projected on, so their neighbours' counts and shares take in part of that weight.", "The d shell of Sc is wide enough to take in part of the neighbours' states, so its weight in the filled states and at the Fermi level can be too high.", "These states are calculated without spin–orbit coupling, which would split Bi 6p."], "values": {"filled_shells": {"Sc 3d": {"electrons_per_atom": 1.8, "centre_eV": -2.62, "lower_mark_eV": null, "upper_mark_eV": -0.5}, "Si 3p": {"electrons_per_atom": 3.5, "centre_eV": -2.28, "lower_mark_eV": -4.1, "upper_mark_eV": -1.5}, "C 2p": {"electrons_per_atom": 3.5, "centre_eV": -3.19, "lower_mark_eV": -4.6, "upper_mark_eV": -2.1}, "Bi 6s": {"electrons_per_atom": 1.6, "centre_eV": -11.92, "lower_mark_eV": -12.2, "upper_mark_eV": -10.5}, "Bi 6p": {"electrons_per_atom": 4.0, "centre_eV": -3.41, "lower_mark_eV": -4.7, "upper_mark_eV": -2.2}}, "states_at_the_fermi_level_per_eV_per_atom": 0.69, "mean_states_per_eV_per_atom_in_ranges_from_the_fermi_level": {"−1.5 to 0 eV": 0.19, "−0.3 to 0 eV": 0.43, "0 to 0.3 eV": 0.87, "0 to 1.5 eV": 1.04}, "shares_at_the_fermi_level_percent": {"Sc 3d": 91, "Si 3p": 2, "Bi 6p": 1, "C 2p": 1, "the rest": 6}, "states_at_the_fermi_level_per_eV_per_atom_of_its_element": {"Sc 3d": 1.1, "Si 3p": 0.094, "C 2p": 0.044, "Bi 6s": 0.007, "Bi 6p": 0.046}}, "structure": {"cell": {"a": 6.236, "b": 14.572, "c": 6.252}, "sites": [["Sc", "4c", 0, 0.0869, 0.25], ["Sc", "4c", 0, 0.4002, 0.25], ["Sc", "8d", 0.25, 0.25, 0], ["Si", "4c", 0, 0.8867, 0.25], ["C", "4c", 0, 0.2459, 0.25], ["Bi", "4c", 0, 0.6011, 0.25]], "relaxed_in": "r²SCAN", "starting_structure": "a calculated one from the Alexandria database"}, "ground_state": {"method": "r²SCAN", "program": "our DFT code", "energy_above_hull_meV_per_atom": 38, "magnetic_order": "none"}, "notes_on_the_results": {"notes": ["Part of Sc 3d lies far down, among the s bands, which pull its lower mark down to −7.0 eV, so that isn't given as a value.", "Within 1.5 eV of the Fermi level the density of states, per eV and atom and averaged over about 0.1 eV, is highest (1.97) at +1.30 eV. It stays above half of that from +0.98 to +1.48 eV. Within 1.5 eV of the Fermi level it is lowest (0.043) at −0.55 eV."]}, "run_times": {"this_property": ["Our DFT code, r²SCAN single point with density of states (14 atoms, 6×6×6 k-mesh, 1,584-point k-mesh for the density of states): 42 s on 16 vCPUs (AMD EPYC)."]}}